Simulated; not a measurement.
{"formula": "Y2O3", "space_group": "Pnma", "property": "lattice thermal conductivity", "of": {"temperature_K": 600}, "method": {"name": "the phonons' Boltzmann equation with three-phonon, four-phonon and isotope scattering, and wave-like tunnelling between branches, on forces from r²SCAN", "program": "The DFT code, phono3py 4.13 and FourPhonon 1.3, with our own scripts for the force constants", "known_error": "In our tests near 300 K, some in PBEsol, crystals that were too anharmonic for this method or had imaginary modes came out at 0.3 to 4 times the measured value."}, "notes": ["An element's sites are numbered in the order in which the structure lists them.", "Wavevectors q are in the reciprocal axes of the conventional cell.", "The remaining notes are on the crystal's structure and ground state.", "The gap in r²SCAN is typically 20 to 30% too narrow, by our tests."], "caution": "Some of these results are doubtful; see the notes after them.", "values": {"conductivity_W_per_m_K": null}, "structure": {"cell": {"a": 5.975, "b": 3.315, "c": 12.926}, "sites": [["Y", "4c", 0.1822, 0.25, 0.198], ["Y", "4c", 0.2594, 0.25, 0.9492], ["O", "4c", 0.0255, 0.25, 0.3916], ["O", "4c", 0.1287, 0.25, 0.7806], ["O", "4c", 0.3614, 0.25, 0.5631]], "relaxed_in": "r²SCAN", "starting_structure": "a calculated one from the Materials Cloud three-dimensional crystals database, as copied in the data set Massive Atomic Diversity"}, "ground_state": {"method": "r²SCAN", "program": "dft", "energy_above_hull_meV_per_atom": 101, "magnetic_order": "none"}, "notes_on_the_results": {"notes": ["The conductivity isn't settled, since at 600 K the calculated widths of its phonons are on average 8.5% of their frequencies, and we trust this perturbation theory only up to 8%. Without four-phonon scattering, whose calculated rates are unsure once they are so high, the mean width would be 5.2%. The fitted force constants give no imaginary phonon.", "The solution itself came to 2.05 W/(m K), as a mean over directions. That and the figures below may be far off, and count as no values. In our tests, crystals that were too anharmonic mostly came out at 0.4 to 0.9 times their measured conductivities, but CuI at 4 times. The force constants were fitted to the forces in 70 randomly displaced supercells, with Born charges found by perturbation theory with r²SCAN.", "By direction, the solution came to 2.01 W/(m K) along a, 2.78 along b and 1.35 along c.", "The heat capacity is 3.06 MJ/(m³ K). In displacements as large as classical thermal motion's, the cubic forces are 17% of the harmonic ones. The strongest bonds set that figure, which says little of a loosely held atom. Over all the modes, most of which carry little heat, the phonons' widths are on average 8.5% of their frequencies, and would be 5.2% without four-phonon scattering. Four-phonon collisions make 26% of the scattering of those that carry the heat.", "Half of the heat is carried by phonons below 95 cm⁻¹, and nine tenths below 331, in a spectrum that reaches 634. Half is carried by free paths of over 2.2 nm, in modes that hold 2.0% of the heat capacity. Half is carried by phonons that are faster than 3.0 km/s, and half by those that live longer than 0.78 ps. These medians follow whichever modes still carry the heat, so more scattering can raise them. Those figures are of the mean over directions. In the worst one, half of the heat is carried by modes that hold 0.55% of the heat capacity, and the carriers' velocities have a median component that way of 1.9 km/s, and their lifetimes a median of 1.0 ps. In the best, those are 2.1%, 2.7 km/s and 0.61 ps.", "By frequency, in steps of 50 cm⁻¹ from zero, the shares of the heat are 21, 31, 12, 12, 9, 4, 2, 2, 2 and 2%, with 4% above 500. By branch, counted from the lowest at each wavevector, the first 6 carry 14, 19, 13, 3, 4 and 2%, and the other 54 together 46%.", "These are the 8 modes with the largest shares of the heat on this mesh of 315 wavevectors, each with its number of equivalent wavevectors, its frequency, speed and lifetime, and their joint share: branch 3 at q = (1/7, 0, 0), ×2, 54 cm⁻¹, 6.6 km/s, 6.5 ps, 4.4%; branch 2 at q = (0, 1/15, 0), ×2, 24 cm⁻¹, 3.6 km/s, 25 ps, 3.8%; branch 2 at q = (1/7, 1/15, 0), ×4, 43 cm⁻¹, 4.1 km/s, 9.0 ps, 3.8%; branch 3 at q = (0, 1/15, 0), ×2, 52 cm⁻¹, 7.4 km/s, 5.1 ps, 3.3%; branch 1 at q = (1/7, 0, 0), ×2, 27 cm⁻¹, 3.3 km/s, 16 ps, 2.7%; branch 2 at q = (1/7, 1/15, 1/3), ×8, 54 cm⁻¹, 4.0 km/s, 2.7 ps, 2.0%; branch 1 at q = (0, 0, 1/3), ×2, 27 cm⁻¹, 3.1 km/s, 11 ps, 1.9%; branch 3 at q = (1/7, 1/15, 0), ×4, 69 cm⁻¹, 6.0 km/s, 2.1 ps, 1.9%. The modes nearest Γ also stand for the longer waves that the mesh misses, so their shares, and those of the lowest frequencies, depend on the mesh. The four-phonon rates are sampled at random, so the lifetime and share of a mode that is scattered mostly that way can be far off.", "It would be 33% higher without four-phonon scattering, the same with one isotope of each element, and the same by relaxation times, which treat every collision as resisting the flow. Tunnelling between modes gives 38% of it, or 0.77 W/(m K), which is left out of the shares of the heat above. Our own correction for the longest sound waves, which phono3py's mesh samples poorly, gives 7% of the conductivity. In grains of 100 nm, whose walls scatter every phonon, it is 1.91 W/(m K), or 93% as much. Of the heat in those grains, tunnelling aside, half is carried below 114 cm⁻¹ and nine tenths below 361, and the lowest three branches carry 39%. With the bulk crystal's tunnelling, the conductivity within such a grain is 1.84 W/(m K) along a, 2.58 along b and 1.31 along c. Tunnelling isn't calculated again for the mean values without four-phonon scattering, with one isotope of each element and in grains, but is held at 0.77 W/(m K).", "By the fitted force constants, the lowest optical mode at Γ is 72 cm⁻¹, moving the atoms mostly along b, with 89% of its kinetic energy on Y (78% on Y1 and 11% on Y2) and 11% on O; and the lowest mode of the waves that double the cell, at q = (0, 0, 1/2), is 40 cm⁻¹, moving the atoms mostly along b, with 80% of its kinetic energy on Y (44% on Y1 and 36% on Y2) and 20% on O.", "At 600 K its phonons are strongly damped. Heat then also shifts their frequencies, which is left out, and can change the value by a third or more.", "A separate calculation of its harmonic spectrum, by frozen waves, found no imaginary mode at its own wavevectors.", "The remaining notes are on the crystal's structure and ground state.", "The crystal lies 101 meV per atom above another structure of this formula, a measured one (COD 1513300) in space group Ia-3."]}, "run_times": {"this_property": ["Drawing of randomly displaced supercells: 2 s on 4 vCPUs (AMD EPYC).", "r²SCAN single point, 58 runs: from 8 s (100 atoms, 2 k-points) to 24 s (80 atoms, 4 k-points) on 16 vCPUs, summing to 12 min.", "r²SCAN single point, 16 runs: from 15 s to 24 s (both of those: 60 atoms, 4 k-points) on 4 vCPUs (AMD EPYC), summing to 5.5 min.", "r²SCAN DFPT permittivity and Born charges with their ground state (20 atoms, 36 k-points, further k-points of its own for the field's response): 17 s on 16 vCPUs (AMD EPYC).", "phono3py and FourPhonon, phonon Boltzmann transport with three-phonon scattering and randomly sampled four-phonon processes, after a fit of force constants to given forces (20 atoms, 315 three-phonon q-points): 3.4 min on 16 vCPUs (Intel Xeon).", "Together these used 4.5 vCPU-hours."]}}